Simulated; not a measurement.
{"formula": "Nd2Bi", "space_group": "I4/mmm", "property": "electric field gradients and quadrupole couplings", "method": {"name": "r²SCAN+rVV10", "program": "our DFT code", "known_error": "In our tests on 74 crystals, none a known magnet or with a U, 83 quadrupole couplings lay typically 10% from the measured ones, but small ones can be far off, and in four salts with nearly degenerate d orbitals Fe's Mössbauer splittings were mostly 1.6 to 3 times too large."}, "notes": ["Spin–orbit coupling is left out, which can move the gradients at and beside Bi. In our tests it moved some heavy elements' by next to nothing, and Bi's in Bi₂Se₃ by over half.", "The gradients are those of the magnetic state, whose order, uneven filling of the orbitals or slight distortion can give a site a gradient or an asymmetry that the structure's symmetry forbids.", "In our tests on five metals of lanthanides with 4f in the core, each relaxed in both codes, our DFT code's and VASP's gradients at atoms other than the lanthanide and Pt differed by up to a quarter, and small ones and their asymmetries by more.", "The remaining notes are on the crystal's structure and ground state.", "Nd is calculated as trivalent, with its 4f electrons held in the core, so their moment and levels are left out. Its PAW file is pslibrary's, regenerated with an added f projector that was set by agreement with VASP.", "The ground state's values with spin–orbit coupling are our DFT code's without it, plus the changes that VASP finds in r²SCAN, since our DFT code can't add it with our PAW files that hold 4f electrons in the core."], "caution": "Some of these results are doubtful; see the notes after them.", "values": {"sites": null}, "structure": {"cell": {"a": 4.59, "c": 18.043}, "sites": [["Nd", "4c", 0, 0.5, 0], ["Nd", "4e", 0, 0, 0.1797], ["Bi", "4e", 0, 0, 0.3616]], "relaxed_in": "r²SCAN+rVV10", "starting_structure": "a calculated one from the Materials Project"}, "ground_state": {"method": "r²SCAN+rVV10", "program": "our DFT code", "energy_above_hull_meV_per_atom": 0, "magnetic_order_without_4f_moments": "ferromagnetic"}, "notes_on_the_results": {"notes": ["The gradients are for atoms at rest. Vzz is the tensor's principal value of largest size, in 10²¹ V/m², and η its asymmetry. C_Q is the size of eQVzz/h, for ²⁰⁹Bi, which has spin 9/2 and Q = −422 mb (arXiv:2503.19488). A site's number counts its element's sites in the structure's order. None is given as a value, since a gradient at Bi didn't settle.", "The gradient at Bi didn't settle, since its Vzz of about +2.64 changes by 0.77 on a coarser mesh of k-points.", "Vzz at other sites: Nd1 −16.2, Nd2 −4.72. Vzz at Nd is unsure, since the 4f electrons are frozen as a round shell, which leaves out their own gradient.", "At another element's site that isn't called unsure, a coarser mesh of k-points may change the gradient by up to a quarter, or by 0.04 × 10²¹ V/m² where it is small.", "The remaining notes are on the crystal's structure and ground state.", "DFT often gives a metal weak moments, outside its 4f shells, that the real one lacks, so this one's may not be real."]}, "run_times": {"this_property": ["Our DFT code, r²SCAN+rVV10 single point with electric field gradients, 2 runs (6 atoms, spin-polarised, 800 eV cutoff): 2.5 min (1,125 k-points) and 2.7 min (2,352 k-points) on 16 vCPUs (AMD EPYC)."]}}